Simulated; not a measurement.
{"formula": "Mn12O7F17", "space_group": "P1", "property": "refractive index and optical absorption", "method": {"name": "r²SCAN+U by independent particles, moved to HSE06's gap, without excitons, local fields, phonons or spin–orbit coupling", "program": "dft", "known_error": "We have no test on magnets, and in our tests on 54 other crystals with direct gaps over 1.2 eV, it missed the refractive index measured below the gap by 3% on average."}, "notes": ["The onsets share the error of HSE06's gap. In our tests on 44 magnetic insulators of 3d metals, HSE06 missed the measured gap, mostly an edge of absorption, by 0.7 eV on average, and was usually too wide.", "The remaining notes are on the crystal's structure and ground state.", "In our tests on five chlorides and bromides, the gap in r²SCAN with a U was up to 1.5 eV too narrow. We have tested no fluoride, whose gap may be several eV too narrow.", "r²SCAN+U can choose the wrong magnetic order, or give one to a crystal that really has none."], "caution": "Some of these results are doubtful; see the notes after them.", "structure": {"cell": {"a": 4.758, "b": 5.691, "c": 15.574, "alpha": 88.52, "beta": 89.84, "gamma": 84.77}, "sites": [["Mn", "1a", 0, 0, 0], ["Mn", "1a", 0.0089, 0.3263, 0.5221], ["Mn", "1a", 0.0197, 0.9746, 0.6784], ["Mn", "1a", 0.0248, 0.285, 0.8519], ["Mn", "1a", 0.0223, 1.0018, 0.3414], ["Mn", "1a", 0.4852, 0.8106, 0.8403], ["Mn", "1a", 0.5092, 0.8252, 0.4981], ["Mn", "1a", 0.4956, 0.8399, 0.175], ["Mn", "1a", 0.5026, 0.5039, 0.3404], ["Mn", "1a", 0.5095, 0.4628, 0.0119], ["Mn", "1a", 0.5294, 0.4846, 0.6785], ["Mn", "1a", 0.9916, 0.2974, 0.1912], ["O", "1a", 0.211, 0.0496, 0.2383], ["O", "1a", 0.2413, 0.0431, 0.9089], ["O", "1a", 0.2854, 0.759, 0.3894], ["O", "1a", 0.3038, 0.7482, 0.7254], ["O", "1a", 0.7762, 0.2677, 0.2916], ["O", "1a", 0.7963, 0.2466, 0.633], ["O", "1a", 0.7926, 0.2494, 0.9477], ["F", "1a", 0.2219, 0.2719, 0.0856], ["F", "1a", 0.258, 0.0301, 0.5777], ["F", "1a", 0.2643, 0.2517, 0.7474], ["F", "1a", 0.2748, 0.2625, 0.4111], ["F", "1a", 0.2555, 0.7694, 0.0617], ["F", "1a", 0.2698, 0.5377, 0.9004], ["F", "1a", 0.283, 0.5408, 0.2333], ["F", "1a", 0.3226, 0.528, 0.5681], ["F", "1a", 0.7317, 0.7485, 0.9541], ["F", "1a", 0.746, 0.5315, 0.4434], ["F", "1a", 0.7551, 0.5065, 0.7894], ["F", "1a", 0.7472, 0.7627, 0.284], ["F", "1a", 0.7409, 0.5279, 0.1284], ["F", "1a", 0.7774, 0.74, 0.6116], ["F", "1a", 0.7704, 0.0376, 0.1046], ["F", "1a", 0.8129, -0.0028, 0.7858], ["F", "1a", 0.8274, 0.0287, 0.4525]], "relaxed_in": "r²SCAN+U (U = 1.7 eV on Mn)", "starting_structure": "a calculated one from the Materials Project"}, "values": {"refractive_index_at_long_wavelengths": 2.0, "electronic_permittivity": 4.07, "refractive_index_at_589_nm": 2.12, "refractive_index_at_589_nm_by_polarisation": {"at 41° from b": 1.86, "at 22° from a": 1.89, "at 48° from c": 2.5}, "birefringence_at_long_wavelengths": 0.603, "birefringence_at_589_nm": 0.637, "abbe_number": null, "onset_of_direct_absorption_at_1_per_μm_eV": 1.68, "onset_above_band_gap_eV": 0.14, "onset_of_direct_absorption_at_10_per_μm_eV": 1.76, "direct_absorption_at_589_nm_per_μm": 16, "efficiency_of_an_ideal_solar_cell_0.5_μm_thick_by_direct_absorption_percent": 26.3}, "ground_state": {"method": "r²SCAN+U", "program": "dft", "energy_above_hull_meV_per_atom": 41, "magnetic_order": "antiferromagnetic", "kind_of_order_is_decided_in_this_method": false}, "notes_on_the_results": {"notes": ["Every transition is moved up by 0.89 eV, which makes the least direct gap 1.68 eV, as in HSE06. The band gap in HSE06 is 1.53 eV, and without phonons nothing is absorbed between the two.", "The transition across r²SCAN+U's least direct gap is weak: its Kane energy 2|p|²/m is 0.05 eV, as a mean over polarisations. No transition at that point up to 3.0 eV higher has a mean Kane energy of 1 eV. But absorption is strong just above that gap, so the transition across the least direct gap doesn't describe the edge.", "Some polarisation reaches 1 per μm at 1.68 eV, and at 2.08 eV all of them do, a spread of 0.41 eV. The first polarisation lies nearly perpendicular to the ab plane and the last at 39° from a, 75° apart.", "Up to 9 eV, the mean ε₂, smoothed by 0.1 eV, has peaks of 3.6 at 1.8 eV, 1.8 at 3.0 eV, 1.3 at 4.6 eV and 2.4 at 6.3 eV.", "Light of 589 nm lies above the direct gap, so the index there is the real part of a complex one, which we haven't tested and which can change fast with the wavelength. The mean index rises by 0.0507 from 656 to 486 nm, for an Abbe number of 20.8, which doesn't count, since the crystal absorbs at or near those wavelengths.", "The mean indices, the absorption, its onsets and the efficiency are from n and k averaged over the three principal polarisations, whose permittivities are the eigenvalues of the complex tensor. The electronic permittivity is the mean of those eigenvalues in the static limit, and so needn't be the mean index squared. At 589 nm the three polarisations have indices of 1.79, 1.99 and 2.57, and coefficients 4πk/λ of 2.1, 13 and 34 per μm. The principal polarisations aren't all linear here, so their indices differ from those of linear ones, which give the birefringence. The onsets that are given for single polarisations are for linear ones, which needn't be these. Where the polarisations differ much, a real film or powder can be far from their mean, depending on its grains' size and orientation.", "Sunlight (AM1.5G) offers 27.8 mA/cm² above the band gap of 1.53 eV, of which a film 500 nm thick on a mirror, with no reflection at its front, absorbs 23.2 by direct transitions. With only the radiative loss of a perfect absorber with that gap, a film's efficiency would be 26.3%. That is as uncertain as the absorption near the edge.", "The shift exceeds the gap that it corrects, so the strength of the absorption near the edge is uncertain. Where that absorption is strong, the index is uncertain too, even at long wavelengths. In a magnet one shift for all transitions is crude, and those within an ion's own shell, which colour many such crystals, are missing."]}, "run_times": {"this_property": ["HSE06 single point with band energies (72 atoms, 9 k-points, bands at 3 k-points, spin-polarised): 4.2 min on 32 vCPUs (Intel Xeon).", "r²SCAN+U single point with independent-particle optics (72 atoms, 48 k-points, 24-point k-mesh for the optics, 652 bands, k·p interpolation between the k-points, spin-polarised): 25 min on 16 vCPUs (Intel Xeon).", "r²SCAN+U single point with independent-particle optics (72 atoms, 48 k-points, 1 k-point for the optics, 208 empty bands, spin-polarised): 30 min on 16 vCPUs (Intel Xeon).", "Together these used 17 vCPU-hours."]}}